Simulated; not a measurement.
{"formula": "Tl3La2HoS6", "space_group": "C2/m", "property": "relaxed structure and formation energy", "method": {"name": "r²SCAN+rVV10", "program": "our DFT code"}, "notes": ["A learned potential took the relaxation's first steps, and DFT finished it. No distortion of lower symmetry was looked for, except any that an order of spins or orbitals brings, so the crystal may be unstable against one.", "The values with spin–orbit coupling rest on a further run, with no atom moved. All the others leave it out. In our tests on six compounds, our DFT code and VASP differed by 0.01 eV per atom on average in the coupling's effect on the formation energy.", "The hull is built from a list of measured and predicted phases of these elements, in the same method. Most of those were relaxed by a learned potential and then loosely by DFT, which in a few left the potential's cell as it was.", "A label such as Tl1 counts that element's sites, in the structure's order.", "Our list of phases has no other structure of this formula, so none was compared.", "Ho is calculated as trivalent, with its 4f electrons held in the core, so their moment and levels are left out. Its PAW file is pslibrary's, regenerated with an added f projector that was set by agreement with VASP.", "Holding 4f in the core leaves false steps in formation energy from one lanthanide to the next. The energy above the hull mostly cancels these steps. A frozen 4f shell overstates the lanthanides' contraction. In our r²SCAN tests against measured cells, insulators' volumes were typically 2% too large with Pr or Nd and 1 to 2% too small with Dy to Tm, against 0.5% too large with Y, La or Lu.", "The gap in r²SCAN+rVV10 is typically 20 to 30% too narrow, by our tests.", "Its values with spin–orbit coupling are our DFT code's without it, plus the changes that VASP finds in r²SCAN, since our DFT code can't add it with our PAW files that hold 4f electrons in the core."], "structure": {"cell": {"a": 7.206, "b": 12.467, "c": 7.769, "beta": 107.94}, "sites": [["Tl", "2a", 0, 0, 0], ["Tl", "4g", 0, 0.3324, 0], ["La", "4h", 0, 0.1666, 0.5], ["Ho", "2d", 0, 0.5, 0.5], ["S", "4i", 0.251, 0, 0.708], ["S", "8j", 0.2272, 0.3409, 0.7036]], "relaxed_in": "r²SCAN+rVV10", "before_relaxation": {"source": "a calculated one from the Alexandria database", "space_group": "C2/m", "cell": {"a": 7.269, "b": 12.581, "c": 7.847, "beta": 107.94}, "sites": [["Tl", "2a", 0, 0, 0], ["Tl", "4g", 0, 0.3337, 0], ["La", "4h", 0, 0.1668, 0.5], ["Ho", "2d", 0, 0.5, 0.5], ["S", "4i", 0.2481, 0, 0.704], ["S", "8j", 0.2269, 0.3403, 0.7007]]}}, "values": {"formation_energy_eV_per_atom": -1.731, "energy_above_hull_meV_per_atom": 16, "band_gap_eV": 1.95, "gap_is_direct": false, "least_direct_gap_eV": 2.24, "density_g_per_cm3": 6.24, "volume_Å3_per_atom": 27.67, "magnetic_order_without_4f_moments": "none", "formation_energy_with_spin_orbit_eV_per_atom": -1.697, "band_gap_with_spin_orbit_eV": 1.9, "least_direct_gap_with_spin_orbit_eV": 2.19, "dimensions_of_bonding": 3, "is_polar": false, "nearest_neighbours_Å": {"Ho–S": 2.74, "La–S": 2.88, "Tl–S": 3.2}, "neighbours": {"Tl1": "6 S (4 at 3.21 and 2 at 3.31 Å) [TlS₆ octahedron, angles 76 to 104°]", "Tl2": "6 S (2 at 3.20, 2 at 3.21 and 2 at 3.32 Å) [TlS₆ octahedron, angles 77 to 101°]", "La": "6 S (4 at 2.88 and 2 at 2.90 Å) [LaS₆ octahedron, angles 82 to 95°]", "Ho": "6 S (4 at 2.74 and 2 at 2.76 Å) [HoS₆ octahedron]", "S1": "1 Ho at 2.76 Å, 2 La at 2.90 Å and 3 Tl (2 at 3.20 and 1 at 3.31 Å)", "S2": "1 Ho at 2.74 Å, 2 La at 2.88 Å and 3 Tl (2 at 3.21 and 1 at 3.32 Å)"}, "lowest_mixture_of_other_formulas": [{"formula": "Tl3HoS3", "space_group": "P2_1/m", "share_of_atoms": 0.467, "formation_energy_eV_per_atom": -1.181, "structure_is_from": "Alexandria"}, {"formula": "TlLa5S8", "space_group": "I-4", "share_of_atoms": 0.467, "formation_energy_eV_per_atom": -2.313, "structure_is_from": "the Materials Project"}, {"formula": "TlHoS2", "space_group": "R-3m", "share_of_atoms": 0.067, "formation_energy_eV_per_atom": -1.741, "structure_is_from": "the Materials Project"}], "energy_above_that_mixture_meV_per_atom": 16}, "notes_on_the_results": {"notes": ["Through its 6 S, each Tl shares edges with 6 Tl, 4 La and 2 Ho, and corners with 4 La and 2 Ho. Through its 6 S, La shares edges with 6 Tl, 3 La and 3 Ho, and corners with 6 Tl. Through its 6 S, Ho shares edges with 6 Tl and 6 La, and corners with 6 Tl.", "The formation energy is relative to hcp Tl, double hcp La, hcp Ho (taken without spin, though weak 5d moments would lower that metal by about 20 meV per atom in r²SCAN with 4f frozen) and orthorhombic S₈.", "No moments survive from a start with parallel spins.", "The band gap is indirect, from the zone-boundary point k = (0, 0, 0.5) to a point near k = (0.65, 0, −0.57). The least direct gap lies at the zone-boundary point k = (0, 0, 0.5). Here k is in the reciprocal axes of the conventional cell.", "In VASP's r²SCAN, the gap with spin–orbit coupling is 1.95 eV, against 2.00 eV without it."], "on_the_method": {"known_error": "On compounds with a large volume per atom in our tests, it missed measured formation enthalpies by 0.06 eV per atom and volumes by 1.7% on average. Its competing phases and elements may have used any of our builds. Put on one zero, their energies agreed within 0.13 meV per atom in nine of ten, but about one magnetic run in fifty ended in another state."}}, "run_times": {"relaxation_and_ground_state": ["The learned potential PET-OMat, first guess at the structure, which DFT may not use (12 atoms): 11 s on 4 vCPUs (Intel Xeon).", "Our DFT code, r²SCAN+rVV10 single point (12 atoms, 30 k-points, spin-polarised): 44 s on 4 vCPUs (Intel Xeon).", "Our DFT code, r²SCAN+rVV10 relaxation, 2 runs (12 atoms): 10 s (30 k-points, 6 steps) and 15 s (135 k-points, 3 steps) on 16 vCPUs (Intel Xeon).", "Our DFT code, r²SCAN+rVV10 single point with band energies (12 atoms, 30 k-points, bands at 78 k-points): 20 s on 16 vCPUs (Intel Xeon).", "Our DFT code, r²SCAN+rVV10 single point with band energies, 2 runs (12 atoms, 30 k-points): 21 s (bands at 10 k-points) and 29 s (bands at 26 k-points) on 4 vCPUs (Intel Xeon)."]}}